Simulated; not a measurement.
{"formula": "MnCr(PO4)2", "space_group": "P2_1/m", "property": "relaxed structure and formation energy", "method": {"name": "r²SCAN+U (U = 1.7 eV on Mn and 1 eV on Cr)", "program": "dft", "known_error": "On oxides and halides with a U in our tests, it missed measured formation enthalpies by 0.03 eV per atom and volumes by 1% on average. Its competing phases and elements may have used any of our builds. Put on one zero, their energies agreed within 0.13 meV per atom in nine of ten, but about one magnetic run in fifty ended in another state."}, "notes": ["A learned potential took the relaxation's first steps, and DFT finished it. No distortion of lower symmetry was looked for, except any that an order of spins or orbitals brings, so the crystal may be unstable against one.", "The hull is built from a list of measured and predicted phases of these elements, in the same method. Most of those were relaxed by a learned potential and then loosely by DFT, which in a few left the potential's cell as it was.", "The energies of the metals with a U, and of O₂, F₂ and Cl₂, each have a shift that is fitted to measured formation enthalpies.", "A label such as P1 counts that element's sites, in the structure's order.", "The formation energy is relative to Mn's fitted energy, Cr's fitted energy, black P (measured enthalpies usually start from red P or else from white P, which lies higher) and O₂'s fitted energy.", "Our list of phases has no other structure of this formula, so none was compared.", "In our tests on oxides, the gap in r²SCAN with a U missed measured ones by 0.5 eV on average, and was about as often too wide as too narrow.", "r²SCAN+U can choose the wrong magnetic order, or give one to a crystal that really has none."], "caution": "Some of these results are doubtful; see the notes after them.", "structure": {"cell": {"a": 4.744, "b": 5.758, "c": 9.669, "beta": 91.8}, "sites": [["Mn", "2e", 0.0762, 0.25, 0.224], ["Cr", "2e", 0.4425, 0.25, 0.7262], ["P", "2e", 0.619, 0.25, 0.4101], ["P", "2e", 0.8914, 0.25, 0.9094], ["O", "2e", 0.2029, 0.25, 0.8854], ["O", "2e", 0.2977, 0.25, 0.3839], ["O", "2e", 0.6751, 0.25, 0.5648], ["O", "2e", 0.8378, 0.25, 0.0638], ["O", "4f", 0.2406, 0.5397, 0.6626], ["O", "4f", 0.2703, 0.5454, 0.1651]], "relaxed_in": "r²SCAN+U (U = 1.7 eV on Mn and 1 eV on Cr)", "before_relaxation": {"source": "a calculated one from the Materials Project", "space_group": "P2_1/m", "cell": {"a": 4.838, "b": 5.885, "c": 9.865, "beta": 91.73}, "sites": [["Mn", "2e", 0.0702, 0.25, 0.2217], ["Cr", "2e", 0.4517, 0.25, 0.7247], ["P", "2e", 0.6083, 0.25, 0.406], ["P", "2e", 0.9046, 0.25, 0.906], ["O", "2e", 0.2134, 0.25, 0.8843], ["O", "2e", 0.2895, 0.25, 0.3823], ["O", "2e", 0.6685, 0.25, 0.5586], ["O", "2e", 0.8445, 0.25, 0.058], ["O", "4f", 0.2531, 0.543, 0.6665], ["O", "4f", 0.2555, 0.5483, 0.1682]]}}, "values": {"formation_energy_eV_per_atom": -2.379, "energy_above_hull_meV_per_atom": 26, "band_gap_eV": 1.47, "gap_is_direct": false, "least_direct_gap_eV": 1.5, "density_g_per_cm3": 3.74, "volume_Å3_per_atom": 11.0, "magnetic_order": "antiferromagnetic", "kind_of_order_is_decided_in_this_method": true, "net_moment_μB_per_formula_unit": 0.0, "dimensions_of_bonding": 3, "is_polar": false, "nearest_neighbours_Å": {"P–O": 1.5, "Mn–O": 1.84, "Cr–O": 1.94}, "neighbours": {"Mn": "6 O at 1.84 to 2.24 Å [MnO₆ octahedron, uneven bonds, angles 65 to 114°]", "Cr": "6 O (2 at 1.94, 2 at 2.01 and 2 at 2.06 Å) [CrO₆ octahedron, angles 70 to 112°]", "P1 and P2": "4 O at 1.50 to 1.57 Å", "O1 and O3": "1 P at 1.50 to 1.51 Å and 1 Cr at 1.94 Å (P–O–Cr 135 to 136°)", "O2 and O4": "1 P at 1.52 to 1.54 Å and 1 Mn at 1.84 to 1.89 Å (P–O–Mn 132 to 134°)", "O5 and O6": "1 P at 1.56 to 1.57 Å, 1 Cr at 2.01 to 2.06 Å and 1 Mn at 2.02 to 2.24 Å"}, "shortest_distances_of_other_pairs_Å": {"Mn–Cr": 3.7}, "lowest_mixture_of_other_formulas": [{"formula": "CrPO4", "space_group": "Imma", "share_of_atoms": 0.5, "formation_energy_eV_per_atom": -2.47, "structure_is_from": "the Materials Project"}, {"formula": "MnPO4", "space_group": "P2_1/c", "share_of_atoms": 0.5, "formation_energy_eV_per_atom": -2.34, "structure_is_by_analogy": true}], "energy_above_that_mixture_meV_per_atom": 26}, "notes_on_the_results": {"notes": ["Through its 6 O, Mn shares an edge with 1 P, and corners with 4 Cr and 4 P. Through its 6 O, Cr shares an edge with 1 P, and corners with 4 Mn and 4 P. Through its 4 O, P1 shares an edge with 1 Mn, and corners with 1 Mn and 3 Cr. Through its 4 O, P2 shares an edge with 1 Cr, and corners with 3 Mn and 1 Cr.", "Occupations of the d shells' natural orbitals, out of 1 for each spin, with U = 1 eV on Cr and 1.7 eV on Mn: Mn, majority 1.00, 0.99 × 3, 0.42 and minority 0.23, 0.12, 0.09, 0.07, 0.06; Cr, majority 0.98 × 3, 0.28, 0.26 and minority 0.23, 0.20, 0.09, 0.08 × 2.", "The electrons with a U may settle in several states, and this is the lowest that a search found in this cell.", "The band gap is indirect, from Γ to the zone-boundary point k = (0.5, 0, 0). The least direct gap lies at the zone-boundary point k = (0.5, 0, 0). Here k is in the reciprocal axes of the conventional cell."]}, "run_times": {"relaxation_and_ground_state": ["The learned potential PET-OMat, first guess at the structure, which DFT may not use (24 atoms): 12 s on 4 vCPUs (AMD EPYC).", "r²SCAN+U single point, 7 runs (spin-polarised): from 8 s (24 atoms, 48 k-points, light settings) to 32 s (48 atoms, 24 k-points, light settings) on 16 vCPUs, summing to 2.1 min.", "r²SCAN+U single point, 24 runs (spin-polarised): from 15 s (24 atoms, 72 k-points, light settings) to 1.8 min (24 atoms, 144 k-points) on 4 vCPUs, summing to 20 min.", "r²SCAN+U single point, 5 runs (spin-polarised): from 3 s (24 atoms, 24 k-points, light settings) to 4 s (24 atoms, 192 k-points) on one H100 GPU, summing to 18 s.", "r²SCAN+U search for the lowest filling of the orbitals (24 atoms, 12 k-points, spin-polarised, light settings): 14 s on 16 vCPUs (AMD EPYC).", "r²SCAN+U search for the lowest filling of the orbitals (24 atoms, 12 k-points, spin-polarised, light settings): 33 s on 4 vCPUs (Intel Xeon Platinum 8488C).", "r²SCAN+U relaxation, 3 runs (24 atoms, spin-polarised): from 15 s (36 k-points, 6 steps) to 59 s (72 k-points, 7 steps) on 16 vCPUs, summing to 1.9 min.", "r²SCAN+U single point with band energies (24 atoms, 144 k-points, bands at 102 k-points, spin-polarised): 1.9 min on 4 vCPUs (Intel Xeon 6975P-C).", "r²SCAN+U single point with band energies (24 atoms, 144 k-points, bands at 30 k-points, spin-polarised): 4 s on one H100 GPU.", "Together these used 2.6 vCPU-hours and 22 s of an H100."]}}